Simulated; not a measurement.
{"formula": "DyCuOSe", "space_group": "P4/nmm", "property": "band gap under pressure", "method": {"name": "r²SCAN, from cells of slightly less and more volume with the shape and atoms relaxed, at 0 K", "program": "our DFT code", "known_error": "In our tests of r²SCAN on nine mostly stiff crystals without moments, the gap's dE/d ln V was on average 1.0 eV from the measured one and its dE/dP 7 meV per GPa, though a soft crystal's error per GPa can be many times that; none of those tests used our PAW files with 4f in the core."}, "notes": ["With 4f held in the core, the band edges are those of the other electrons, and the real crystal may have a 4f level between them.", "The remaining notes are on the crystal's structure and ground state.", "Dy is calculated as trivalent, with its 4f electrons held in the core, so their moment and levels are left out. Its PAW file is pslibrary's, regenerated with an added f projector that was set by agreement with VASP.", "r²SCAN puts Cu's and Ag's filled d levels too high, so such a compound's gap is typically 0.6 to 1.1 eV too narrow, and can close."], "structure": {"origin_choice": 2, "cell": {"a": 3.861, "c": 8.726}, "sites": [["Dy", "2c", 0.25, 0.25, 0.3716], ["Cu", "2a", 0.75, 0.25, 0], ["O", "2b", 0.75, 0.25, 0.5], ["Se", "2c", 0.25, 0.25, 0.8177]], "relaxed_in": "r²SCAN", "starting_structure": "a calculated one from the Materials Project"}, "values": {"gap_slope_with_pressure_meV_per_GPa": 55.0, "gap_slope_with_log_volume_eV": -5.01, "least_direct_gap_slope_with_log_volume_eV": -5.01, "hydrostatic_bulk_modulus_GPa": 91.1}, "ground_state": {"method": "r²SCAN", "program": "our DFT code", "energy_above_hull_meV_per_atom": 10, "band_gap_eV": 1.73, "magnetic_order_without_4f_moments": "none"}, "notes_on_the_results": {"notes": ["With 2% less and more volume (steps of 0.02 in ln V), and the shape and atoms relaxed, the pressure changes by +1.90 and −1.74 GPa, which is a bulk modulus of 91.1 GPa. Each 1% of volume changes a by 0.24% and c by 0.52%.", "The r²SCAN gap changes by +100 meV when squeezed and by −100 meV when stretched, so dE/d ln V is −5.01 eV and dE/dP is 55.0 meV per GPa.", "The gap stays direct, so the least direct gap has nearly the same slope."]}, "run_times": {"this_property": ["Our DFT code, r²SCAN relaxation in a fixed cell, 5 runs (8 atoms, 294 k-points): from 14 s (1 step) to 26 s (4 steps) on 4 vCPUs (AMD EPYC), summing to 1.7 min.", "Our DFT code, r²SCAN single point with band energies, 3 runs (8 atoms, 72 k-points): from 7 s (bands at 26 k-points) to 7 s (bands at 24 k-points) on 4 vCPUs (AMD EPYC), summing to 21 s.", "Together these used 8.3 vCPU-minutes."]}}